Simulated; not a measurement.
{"formula": "(H3O)2ZrF6", "space_group": "C2/c", "property": "effective masses", "method": {"name": "r²SCAN+rVV10 without spin–orbit coupling or phonons, as the bare bands' conductivity masses, averaged over each edge's carriers at 300 K", "program": "The DFT code and BoltzTraP2 26.3.1"}, "notes": ["A carrier's mass is the harmonic mean over directions.", "The distance to the next band is the least at one k-point, among the states within 0.1 eV of the edge.", "A density-of-states mass gives the effective density of states at 300 K, and can lie under the conductivity mass where a band isn't parabolic.", "Values are capped at 50 mₑ. A heavier mass is only rough, and the interpolation's noise can make it far too light.", "Coordinates of k are in the reciprocal axes of the conventional cell.", "The remaining notes are on the crystal's structure and ground state.", "The gap in r²SCAN+rVV10 is typically 20 to 30% too narrow, by our tests."], "caution": "Some of these results are doubtful; see the notes after them.", "values": {"electron_mass_mₑ": 37, "electron_masses_by_direction_mₑ": {"along c": 13, "normal to the bc plane": "over 50", "along b": "over 50"}, "electron_density_of_states_mass_mₑ": 29, "effective_density_of_conduction_states_at_300_K_per_cm3": 3.9e+21, "conduction_bottom_at": "zone-boundary point k = (0, 1, 0)", "distance_to_the_next_conduction_band_eV": 0.0, "hole_mass_mₑ": 19, "hole_masses_by_direction_mₑ": {"at 13° from the normal to the bc plane": 9.2, "at 13° from c": 40, "along b": 48}, "hole_density_of_states_mass_mₑ": 25, "effective_density_of_valence_states_at_300_K_per_cm3": 3.2e+21, "valence_top_at": "near k = (0.45, 0, −0.51)", "distance_to_the_next_valence_band_eV": 0.0}, "structure": {"cell": {"a": 6.892, "b": 12.484, "c": 6.662, "beta": 109.51}, "sites": [["Zr", "4e", 0, 0.0498, 0.25], ["O", "8f", 0.0688, 0.3227, 0.0011], ["H", "8f", 0.0846, 0.3184, 0.573], ["H", "8f", 0.1164, 0.2693, 0.1207], ["H", "8f", 0.1147, 0.3979, 0.0547], ["F", "8f", 0.0078, 0.0916, 0.5563], ["F", "8f", 0.1883, 0.1906, 0.3042], ["F", "8f", 0.2018, 0.5009, 0.1401]], "relaxed_in": "r²SCAN+rVV10", "starting_structure": "a calculated one from the Materials Project"}, "ground_state": {"method": "r²SCAN+rVV10", "program": "dft", "energy_above_hull_meV_per_atom": 0, "magnetic_order": "none"}, "notes_on_the_results": {"notes": ["The conduction band comes within 0.02 eV of its bottom at Γ too.", "Electrons, whose edge lies at the zone-boundary point k = (0, 1, 0): 12.7 mₑ along c, 930 normal to the bc plane and 2900 along b, with a harmonic mean of 37.3. Their band comes within 0.02 eV of that edge at Γ, where the gap counts as direct. Their density-of-states mass, with all bands and valleys, is 29.0 mₑ. At the edge's own wavevector, the next band lies 0.19 eV higher. Among the states within 0.1 eV of the edge, that vertical distance falls to zero.", "The valence band comes within 0.02 eV of its top at Γ too."], "on_the_method": {"known_error": "We have no test on bands as narrow as its electrons' and holes', whose masses depend strongly on the functional, and whose real carriers often hop as small polarons."}}, "run_times": {"this_property": ["r²SCAN+rVV10 single point with band energies, 5 runs (30 atoms, 36 k-points): from 8 s (bands at 64 k-points) to 17 s (bands at 320 k-points) on 16 vCPUs (AMD EPYC), summing to 69 s.", "r²SCAN+rVV10 single point with band energies (30 atoms, 36 k-points, bands at 2 k-points): 11 s on 4 vCPUs (AMD EPYC).", "BoltzTraP2, band interpolation and Boltzmann transport (30 atoms, 12 bands, 590 irreducible k-points): 10 s on 4 vCPUs (AMD EPYC).", "Together these used 20 vCPU-minutes."]}}